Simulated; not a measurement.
{"formula": "LiPb2InO6", "space_group": "R3", "property": "relaxed structure and formation energy", "method": {"name": "r²SCAN", "program": "dft", "known_error": "On oxides and halides in our tests, it missed measured formation enthalpies by 0.07 eV per atom and volumes by 1% on average. Its competing phases and elements may have used any of our builds. Put on one zero, their energies agreed within 0.13 meV per atom in nine of ten, but about one magnetic run in fifty ended in another state."}, "notes": ["A learned potential took the relaxation's first steps, and DFT finished it. No distortion of lower symmetry was looked for, except any that an order of spins or orbitals brings, so the crystal may be unstable against one.", "The values with spin–orbit coupling rest on a further run, with no atom moved. All the others leave it out. In our tests on four compounds of Pb, formation energies lay 0.12 eV per atom below measured enthalpies on average without the coupling, and 0.03 below with it.", "The hull is built from a list of measured and predicted phases of these elements, in the same method. Most of those were relaxed by a learned potential and then loosely by DFT, which in a few left the potential's cell as it was.", "Without spin–orbit coupling, which lowers free atoms of Tl, Pb, Bi and Po, the cohesive energy is too high.", "A label such as Pb1 counts that element's sites, in the structure's order.", "The formation energy is relative to bcc Li, fcc Pb, tetragonal In and O₂ molecules.", "Our list of phases has no other structure of this formula, so none was compared.", "The gap of an oxide of Zn, Cd, In or tetravalent Sn in r²SCAN is often half the real one."], "structure": {"cell": {"a": 5.512, "c": 14.606}, "sites": [["Li", "3a", 0, 0, 0], ["Pb", "3a", 0, 0, 0.2182], ["Pb", "3a", 0, 0, 0.7169], ["In", "3a", 0, 0, 0.5046], ["O", "9b", 0.002, 0.2965, 0.6102], ["O", "9b", 0.0018, 0.7018, 0.1117]], "relaxed_in": "r²SCAN", "before_relaxation": {"source": "a calculated one from the Alexandria database", "space_group": "R3", "cell": {"a": 5.59, "c": 14.844}, "sites": [["Li", "3a", 0, 0, 0], ["Pb", "3a", 0, 0, 0.2172], ["Pb", "3a", 0, 0, 0.716], ["In", "3a", 0, 0, 0.5042], ["O", "9b", 0.0029, 0.2969, 0.609], ["O", "9b", 0.0037, 0.7034, 0.1103]]}}, "values": {"formation_energy_eV_per_atom": -1.361, "energy_above_hull_meV_per_atom": 10, "cohesive_energy_eV_per_atom": 4.03, "band_gap_eV": 0.93, "gap_is_direct": false, "least_direct_gap_eV": 1.01, "density_g_per_cm3": 8.19, "volume_Å3_per_atom": 12.81, "magnetic_order": "none", "formation_energy_with_spin_orbit_eV_per_atom": -1.311, "band_gap_with_spin_orbit_eV": 0.94, "least_direct_gap_with_spin_orbit_eV": 1.0, "dimensions_of_bonding": 3, "is_polar": true, "nearest_neighbours_Å": {"Li–O": 2.11, "In–O": 2.12, "Pb–O": 2.14}, "neighbours": {"Li": "6 O (3 at 2.11 and 3 at 2.32 Å) [LiO₆ octahedron, angles 76 to 106°]", "Pb1": "6 O (3 at 2.14 and 3 at 2.27 Å) [PbO₆ octahedron, angles 78 to 105°]", "Pb2": "6 O (3 at 2.14 and 3 at 2.25 Å) [PbO₆ octahedron, angles 77 to 104°]", "In": "6 O (3 at 2.12 and 3 at 2.24 Å) [InO₆ octahedron, angles 78 to 104°]", "O1": "1 Li at 2.11 Å, 2 Pb at 2.14 and 2.25 Å and 1 In at 2.24 Å", "O2": "1 In at 2.12 Å, 2 Pb at 2.14 and 2.27 Å and 1 Li at 2.32 Å"}, "shortest_distances_of_other_pairs_Å": {"Pb–In": 3.1, "Li–Pb": 3.19, "Li–In": 3.97, "Pb–Pb": 3.99}, "lowest_mixture_of_other_formulas": [{"formula": "PbO2", "space_group": "P4_2/mnm", "share_of_atoms": 0.45, "formation_energy_eV_per_atom": -0.964, "structure_is_from": "the Materials Project"}, {"formula": "Li2PbO3", "space_group": "C2/c", "share_of_atoms": 0.3, "formation_energy_eV_per_atom": -1.583, "structure_is_from": "the Materials Project"}, {"formula": "In2O3", "space_group": "Ia-3", "share_of_atoms": 0.25, "formation_energy_eV_per_atom": -1.851, "structure_is_from": "the Materials Project"}], "energy_above_that_mixture_meV_per_atom": 10}, "notes_on_the_results": {"notes": ["Through its 6 O, Li shares a face with 1 Pb, edges with 3 Pb, and corners with 3 Pb and 6 In. Through its 6 O, Pb1 shares a face with 1 Li, edges with 3 In, and corners with 3 Li and 6 Pb (Pb–O–Pb 131°). Through its 6 O, Pb2 shares a face with 1 In, edges with 3 Li, and corners with 6 Pb (Pb–O–Pb 131°) and 3 In. Through its 6 O, In shares a face with 1 Pb, edges with 3 Pb, and corners with 6 Li and 3 Pb.", "No moments survive from a start with parallel spins.", "The band gap is indirect, from a point near k = (0.2, 0.2, 0) to Γ. The least direct gap lies at Γ. Here k is in the reciprocal axes of the conventional cell."]}, "run_times": {"relaxation_and_ground_state": ["The learned potential PET-MAD, first guess at the structure, which DFT may not use (10 atoms): 9 s on 4 vCPUs (AMD EPYC).", "r²SCAN single point, 3 runs (10 atoms): from 6 s (98 k-points) to 22 s (7×7×7 k-mesh) on 4 vCPUs (Intel Xeon), summing to 40 s.", "r²SCAN relaxation (10 atoms, 162 k-points, 5 steps): 6 s on 16 vCPUs (Intel Xeon).", "r²SCAN single point with band energies (10 atoms, 6×6×6 k-mesh, bands at 173 k-points): 7 s on 16 vCPUs (Intel Xeon).", "r²SCAN single point with band energies (10 atoms, 6×6×6 k-mesh, bands at 18 k-points): 11 s on 4 vCPUs (Intel Xeon).", "r²SCAN+SOC single point with band energies (10 atoms, 98 k-points, bands at 10 k-points): 7 s on 16 vCPUs (Intel Xeon).", "Together these used 9.3 vCPU-minutes."]}}